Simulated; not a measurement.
{"material": "amorphous WO₃", "defect": "P in place of W", "method": "These results are calculated by density functional theory, in the hybrid HSE06 unless a key names another functional. The film is modelled by 6 periodic cells, with no surface, which were chosen from 7 for a low energy and a wide gap. First the learned potential PET-MAD-S 1.6 quenched them from the melt at about 70 K/ps, with springs to keep hot anions from pairing. r²SCAN then aged each by keeping whichever of over 100 local disturbances lowered it, and r²SCAN+rVV10 relaxed it to zero stress. Plain r²SCAN then relaxed its atoms once more. Each site is a random W atom of a cell. The film only relaxes about the defect, and isn't melted or annealed with it, so an impurity that was there during growth may be bonded otherwise. Our plane-wave PAW DFT code relaxed each charge at fixed volume and spin, first in r²SCAN (500 eV) from distorted starts and from the neighbouring charges' structures, and then in HSE06 (450 eV) from the best of those, at Γ. Spin–orbit coupling and zero-point motion are left out. Charged cells have Kumagai and Oba's correction, and vertical levels that of Gake et al., both in our own code, with the film's dielectric constants from perturbation theory in r²SCAN, at Γ in one to three of its cells. A carrier that is trapped away from the defect gets a point charge of its own, even in a neutral cell. Where such a neutral has one pair and no spin, the defect's point charge is shifted by the dipole of the ions' moves. With a distant carrier the correction is rough, and can be off by more than the error stated below.", "known_error": "In our tests, mostly on vacancies, H and main-group guests in oxides and nitrides, a site's thermodynamic level in HSE06 moved by 0.05 eV in VASP at the same structures (root mean square), by 0.2 in a cell four times as large, and by 0.2 with 60% more starts, which moved a mean of six sites by 0.1. Most hardly moved, and a few by 1 eV or more. Those starts moved HSE06's vertical levels by 0.4 eV, and formation energies in both HSE06 and r²SCAN by 0.2, apart from two sites in Si₃N₄. Where we compared them, HSE06's gaps of such cells lay from about 1.5 eV under measured ones (SiO₂ and AlN) to about 1 over (Nb₂O₅), so whether a level near an edge is in a real film's gap isn't settled.", "check_against_measurements": "In HSE06, eleven vertical levels in amorphous oxides were 0.9 eV from measured absorption, photoemission and detrapping energies (root mean square), which misses our bar of 0.6, though an absorption also has the attraction that these leave out. The error in a change was 1.2 eV, against 2.1 for predicting none. HSE06's thermodynamic levels in two silicate glasses failed against redox potentials in melts: under 80% of pairs were in order, and changes were worse than predicting none. A melt compensates each charge and these cells don't, and the errors follow the defect's charge, by about 1 eV for each unit.", "definitions": "A level is the Fermi level at which two relaxed charges are equal in energy, whatever barrier lies between them. A vertical level keeps the atoms of its first charge, and has no attraction between electron and hole. Each method's edges are its own highest filled and lowest empty levels of the same cell with nothing added. They can be tail states, and they and the film's own traps can lie on the miscoordinated atoms that a fast quench leaves. U is the level at which a charge gains an electron less that at which it loses one. It is given only at sites where every carrier is on or beside the defect, and the spin on the P changes in both steps with no bond between anions made or broken, so its mean needn't be the difference of the mean levels. A carrier counts as spread if under about half of it lies in a sphere of 15 atoms' volume. So small a cell can't hold a shallow, hydrogen-like state. A state with no unpaired electron is spin-restricted. Each method has its own state of each charge, which is the lowest that it found before any correction, except that one with a spread carrier has to be 0.7 eV lower to count, and one with a carrier trapped elsewhere 0.5 eV. Charges that weren't tried can be lower, as the film itself can trap further carriers. A bond is any contact within 0.45 Å of the covalent radii's sum that no third atom bridges at over 80°. But two cations, or two anions, that have two N or O neighbours in common count as bonded only if they share a filled orbital near the gap. Formation energies have the Fermi level at the method's own valence edge, and exchange atoms with black P and bcc W. They leave out what the glass itself gained, where undoing the defect shows a gain. If the P held all the change, its formal valence would be the charge plus 6. An atom's spin or share is that in its Voronoi cell. Where a state lists contacts between the film's cations, two that have an N or O neighbour in common appear only if they share a filled orbital near the gap. A real bond can be missing from that list.", "charges_tried": ["0", "−1", "−2", "−3"], "site": "2 of 6", "place_angstrom": [5.26, 7.28, 3.53], "bonds_of_the_W_that_was_there_in_r2scan": "O at 1.80, O at 1.84, O at 1.88, O at 1.94, O at 2.03, O at 2.03 Å", "the_host_cells_atoms_by_number_of_bonds_in_r2scan": {"O": {"1": 19, "2": 58, "3": 4}, "W": {"5": 15, "6": 12}}, "structure_before_relaxing_made_from_the_r2scan_host": {"lattice_angstrom": [[9.794, -2.125, -1.981], [-2.135, 13.825, -0.435], [-2.049, -0.356, 15.87]], "positions_angstrom": {"O1": [0.78, 3.39, 9.56], "O2": [3.49, 8.09, 4.12], "O3": [7.04, 2.74, 9.49], "O4": [1.78, 6.83, 13.03], "O5": [-0.27, 7.88, 4.5], "O6": [2.2, 2.24, 11.39], "O7": [0.36, 8.74, 12.01], "O8": [5.17, 2.15, 13.73], "O9": [0.74, 8.05, 9.53], "O10": [2.7, 1.98, 8.86], "O11": [0.16, 4.12, 12.23], "O12": [7.6, 4.04, 3.63], "O13": [1.6, 5.73, 10.34], "O14": [3.06, 12.86, 13.17], "O15": [6.7, 0.85, 7.59], "O16": [-3.79, 3.27, 6.78], "O17": [1.76, 8.35, 6.34], "O18": [1.14, 0.55, 2.62], "O19": [4.11, 7.85, 7.88], "O20": [4.82, 11.45, 7.98], "O21": [-0.67, 11.83, 12.25], "O22": [6.52, 8.84, 3.23], "O23": [2.65, 3.65, 4.34], "O24": [5.3, 9.58, 9.91], "O25": [6.31, 9.47, 0.43], "O26": [5.66, 7.58, 5.26], "O27": [7.62, 1.53, 2.69], "O28": [-0.51, 7.17, 7.31], "O29": [4.57, 9.78, -1.5], "O30": [6.61, 11.49, 11.21], "O31": [6.63, 1.05, 11.46], "O32": [2.16, 10.66, 11.9], "O33": [4.09, 12.03, 10.43], "O34": [2.71, 9.66, 9.32], "O35": [6.29, 10.6, 5.08], "O36": [6.04, -1.4, 5.83], "O37": [7.24, 10.96, 8.69], "O38": [0.91, 2.49, 6.71], "O39": [-0.95, 12.37, 6.04], "O40": [4.49, 6.76, 13.22], "O41": [4.12, 0.53, 11.91], "O42": [4.49, 6.75, 10.45], "O43": [-1.43, 12.28, 0.73], "O44": [1.27, 5.13, 7.83], "O45": [3.73, 10.32, 1.22], "O46": [3.11, 4.63, 12.0], "O47": [-1.84, 11.45, 8.54], "O48": [4.05, 9.77, 6.14], "O49": [-1.33, 9.64, 6.51], "O50": [4.67, 7.76, 1.75], "O51": [3.35, -2.22, 14.69], "O52": [6.8, 6.34, 3.0], "O53": [5.23, 2.81, 2.49], "O54": [-1.17, 12.67, 15.07], "O55": [3.34, 6.13, 5.99], "O56": [4.64, 10.45, 12.72], "O57": [8.07, -0.23, 9.7], "O58": [1.12, 7.19, -2.17], "O59": [-1.34, 3.92, 7.62], "O60": [4.84, 0.87, 9.53], "O61": [8.77, 12.58, -2.27], "O62": [6.22, 11.8, -0.82], "O63": [7.95, -0.48, 4.18], "O64": [2.14, -0.45, 10.26], "O65": [5.45, 3.62, 5.12], "O66": [0.21, 10.73, 9.99], "O67": [8.89, 9.77, 1.45], "O68": [9.02, -2.04, 2.27], "O69": [4.41, 5.65, 3.75], "O70": [6.64, -0.77, 1.62], "O71": [-0.5, 9.56, 14.3], "O72": [-0.48, 2.97, 0.3], "O73": [-2.44, 10.33, 10.89], "O74": [-2.66, 11.1, 14.05], "O75": [-1.06, 5.86, 9.65], "O76": [9.3, 0.35, 1.03], "O77": [1.97, 3.11, 1.66], "O78": [3.4, 3.76, 6.96], "O79": [1.06, 7.68, 15.47], "O80": [2.87, 8.23, 11.2], "O81": [6.25, 12.9, 6.28], "W82": [-1.37, 7.89, 5.78], "W83": [4.08, 8.39, 9.59], "W84": [7.8, 10.71, 0.57], "W85": [3.86, 4.46, 5.2], "W86": [0.3, 6.44, 8.84], "W87": [5.02, 11.34, 6.17], "W88": [3.14, 0.95, 10.46], "W89": [7.45, 0.43, 5.83], "W90": [0.37, 7.89, 13.74], "W91": [-0.54, 11.38, 13.96], "W92": [6.66, 1.11, 9.43], "W93": [7.64, 9.24, 4.65], "W94": [8.11, -0.36, 2.34], "W95": [3.12, 11.07, 13.69], "W96": [0.65, 2.07, 1.54], "W97": [-1.53, 11.64, 10.33], "W98": [1.44, 4.02, 11.14], "W99": [1.84, 3.31, 7.85], "W100": [6.46, 2.58, 3.63], "W101": [1.38, 9.58, 10.7], "W102": [4.5, 9.05, 0.44], "W103": [3.37, 8.0, 5.96], "W104": [5.62, 11.82, 9.71], "W105": [3.34, 6.47, 12.02], "W106": [-3.26, 12.57, 14.91], "W107": [5.8, 0.74, 13.03], "P108": [5.26, 7.28, 3.53]}}, "gap_in_hse06_ev": 3.94, "gap_in_r2scan_ev": 2.89, "levels": [{"charges": "0/−1", "above_valence_edge_in_hse06_ev": 0.62, "below_conduction_edge_in_hse06_ev": 3.32, "above_valence_edge_in_r2scan_ev": -0.05, "notes_on_hse06": ["Here the spin changes on the atoms beside the P, and hardly on the P itself."]}, {"charges": "−1/−2", "above_valence_edge_in_hse06_ev": 3.62, "below_conduction_edge_in_hse06_ev": 0.32, "above_valence_edge_in_r2scan_ev": 2.83, "notes_on_hse06": ["Here a carrier lies mainly on the film's atoms beyond the defect's first neighbours at charge −2, in a trap that the film has anyway or that the defect made."]}, {"charges": "−2/−3", "above_valence_edge_in_hse06_ev": null, "below_conduction_edge_in_hse06_ev": null, "notes_on_hse06": ["Here there is no value, as our model of point charges can't reliably place the carriers of charge −3."]}], "vertical_levels": [{"from_charge": "0", "to_charge": "−1", "above_valence_edge_in_hse06_ev": 2.42, "below_conduction_edge_in_hse06_ev": 1.51}], "states_in_hse06": [{"charge": "0", "unpaired_electrons": 1, "carriers": "on or beside the defect", "lowest_of_the_charges_tried_at_fermi_levels": "unknown, as one charge has no reliable energy", "formation_energy_in_r2scan_ev": 1.92, "bonds_of_the_added_P": "O at 1.51, O at 1.53, O at 1.54, O at 1.54 Å", "atoms_with_most_spin": [{"atom": "O55", "spin": 0.77, "from_the_added_atom_angstrom": 2.9, "bonds": "W at 2.00, W at 2.07 Å"}, {"atom": "O26", "spin": 0.13, "from_the_added_atom_angstrom": 1.5, "bonds": "P at 1.54, W at 2.12 Å"}], "other_minima": [{"uncorrected_energy_over_this_in_hse06_ev": -0.28, "unpaired_electrons": 1, "carriers": "some trapped elsewhere in the film"}, {"uncorrected_energy_over_this_in_hse06_ev": 0.33, "unpaired_electrons": 1}, {"uncorrected_energy_over_this_in_hse06_ev": 0.54, "unpaired_electrons": 1}], "unpaired_electrons_tried_in_either_method": [1], "starts": {"HSE06": 4, "r²SCAN": 12}, "largest_force_ev_per_angstrom": 0.022, "relaxed_positions_of_atoms_that_moved_over_0.15_angstrom": {"O1": [0.59, 3.28, 9.7], "O2": [1.88, 7.51, 5.09], "O3": [7.15, 2.5, 9.11], "O4": [2.17, 7.05, 13.36], "O5": [-0.93, 7.92, 4.47], "O7": [0.63, 8.85, 12.32], "O8": [5.38, 2.32, 13.6], "O9": [0.52, 8.06, 9.76], "O10": [2.64, 2.06, 8.97], "O12": [7.44, 3.88, 3.93], "O13": [1.39, 5.65, 10.23], "O14": [3.27, 13.04, 13.07], "O15": [6.44, 0.47, 7.49], "O16": [-4.02, 3.04, 6.64], "O17": [2.09, 7.3, 7.74], "O19": [4.54, 8.01, 7.93], "O20": [4.69, 11.17, 7.93], "O22": [6.33, 8.83, 3.0], "O23": [2.49, 3.11, 4.48], "O26": [4.66, 7.42, 4.97], "O28": [-0.42, 7.34, 7.14], "O29": [4.61, 10.01, -1.81], "O31": [6.72, 1.06, 11.3], "O32": [2.29, 10.8, 11.74], "O35": [5.75, 10.08, 5.16], "O36": [5.64, -1.63, 5.87], "O38": [0.66, 2.22, 6.93], "O39": [-1.34, 12.38, 5.97], "O40": [4.83, 6.67, 13.15], "O41": [4.2, 0.72, 11.92], "O44": [0.89, 4.93, 7.78], "O45": [4.19, 10.27, 2.12], "O46": [3.02, 4.79, 11.98], "O48": [3.34, 9.55, 6.18], "O49": [-1.78, 9.57, 6.57], "O50": [4.33, 7.32, 2.44], "O51": [3.48, -1.95, 14.5], "O52": [6.17, 6.03, 3.53], "O54": [-1.06, 12.88, 14.96], "O55": [3.77, 5.83, 6.34], "O56": [4.79, 10.62, 12.66], "O57": [8.07, -0.36, 9.47], "O58": [1.77, 7.47, -1.42], "O59": [-1.62, 3.54, 7.64], "O61": [8.87, 12.69, -2.24], "O63": [7.65, -0.7, 4.01], "O65": [5.23, 3.33, 5.17], "O67": [8.99, 9.91, 1.39], "O69": [3.79, 5.36, 3.84], "O70": [6.64, -0.79, 1.39], "O71": [-0.16, 9.81, 14.56], "O72": [-0.32, 3.14, 0.21], "O74": [-2.54, 11.2, 14.13], "O75": [-1.21, 6.04, 9.27], "O78": [3.09, 3.67, 7.03], "O79": [1.8, 8.13, 15.95], "O81": [5.91, 12.46, 6.05], "W82": [-1.69, 7.77, 5.95], "W84": [7.91, 10.82, 0.49], "W85": [3.63, 4.05, 5.28], "W87": [4.53, 11.0, 6.18], "W89": [7.16, 0.06, 5.74], "W90": [0.96, 8.23, 14.21], "W91": [-0.4, 11.54, 13.95], "W92": [6.62, 0.93, 9.28], "W93": [7.3, 9.17, 4.54], "W95": [3.24, 11.22, 13.6], "W99": [1.51, 3.21, 7.99], "W100": [6.36, 2.38, 3.66], "W102": [4.98, 8.94, 1.51], "W103": [3.04, 7.69, 6.3], "W105": [3.52, 6.56, 12.12], "W106": [-3.15, 12.7, 14.88], "W107": [5.96, 0.88, 12.93], "P108": [4.76, 6.55, 3.7]}}, {"charge": "−1", "unpaired_electrons": 0, "lowest_of_the_charges_tried_at_fermi_levels": "unknown, as one charge has no reliable energy", "formation_energy_in_r2scan_ev": 1.87, "correction_included_in_hse06_ev": 0.04, "bonds_of_the_added_P": "O at 1.52, O at 1.52, O at 1.53, O at 1.55 Å", "unpaired_electrons_tried_in_either_method": [0], "starts": {"HSE06": 2, "r²SCAN": 11}, "largest_force_ev_per_angstrom": 0.018, "relaxed_positions_of_atoms_that_moved_over_0.15_angstrom": {"O1": [0.65, 3.32, 9.7], "O2": [1.92, 7.63, 5.01], "O3": [7.09, 2.52, 9.07], "O4": [2.18, 7.06, 13.4], "O5": [-0.89, 7.88, 4.46], "O7": [0.63, 8.85, 12.35], "O8": [5.38, 2.38, 13.57], "O9": [0.52, 8.03, 9.8], "O10": [2.48, 1.85, 8.96], "O12": [7.36, 3.92, 3.89], "O13": [1.51, 5.68, 10.23], "O14": [3.29, 13.06, 13.05], "O15": [6.38, 0.46, 7.49], "O16": [-4.01, 3.07, 6.65], "O17": [1.98, 7.45, 7.69], "O18": [1.19, 0.76, 2.59], "O19": [4.5, 7.93, 7.99], "O20": [4.72, 11.18, 7.93], "O22": [6.41, 8.91, 2.97], "O23": [2.19, 3.56, 4.55], "O25": [6.4, 9.6, 0.49], "O26": [4.74, 7.54, 4.93], "O28": [-0.49, 7.3, 7.17], "O29": [4.61, 10.05, -1.8], "O30": [6.66, 11.62, 11.14], "O31": [6.71, 1.09, 11.28], "O32": [2.27, 10.8, 11.75], "O33": [4.12, 12.06, 10.29], "O34": [2.68, 9.51, 9.36], "O35": [5.84, 10.16, 5.14], "O36": [5.69, -1.65, 5.84], "O38": [0.62, 2.26, 6.86], "O39": [-1.25, 12.38, 6.0], "O40": [4.83, 6.68, 13.23], "O41": [4.2, 0.71, 11.94], "O43": [-1.34, 12.46, 0.7], "O44": [1.04, 4.93, 7.79], "O45": [4.22, 10.34, 2.15], "O46": [3.05, 4.79, 12.03], "O48": [3.45, 9.53, 6.19], "O49": [-1.71, 9.6, 6.55], "O50": [4.39, 7.4, 2.41], "O51": [3.49, -1.91, 14.5], "O52": [6.23, 6.14, 3.47], "O53": [5.14, 2.65, 2.42], "O54": [-1.06, 12.93, 14.96], "O55": [3.51, 5.8, 6.32], "O56": [4.79, 10.64, 12.66], "O57": [8.04, -0.33, 9.47], "O58": [1.78, 7.52, -1.36], "O59": [-1.59, 3.55, 7.71], "O61": [8.86, 12.76, -2.27], "O62": [6.31, 11.92, -0.87], "O63": [7.66, -0.66, 4.01], "O64": [2.18, -0.47, 10.45], "O65": [5.09, 3.36, 5.05], "O67": [9.0, 10.02, 1.4], "O68": [9.05, -1.89, 2.19], "O69": [3.88, 5.44, 3.81], "O70": [6.64, -0.7, 1.38], "O71": [-0.15, 9.85, 14.59], "O72": [-0.33, 3.2, 0.19], "O74": [-2.53, 11.24, 14.15], "O75": [-1.11, 5.95, 9.27], "O76": [9.24, 0.46, 0.94], "O77": [1.97, 3.31, 1.7], "O78": [3.16, 3.4, 7.03], "O79": [1.82, 8.2, 15.97], "O81": [5.94, 12.52, 6.08], "W82": [-1.7, 7.78, 5.93], "W84": [7.91, 10.91, 0.5], "W85": [3.54, 4.19, 5.35], "W87": [4.57, 10.98, 6.17], "W89": [7.19, 0.06, 5.73], "W90": [0.97, 8.26, 14.23], "W91": [-0.39, 11.57, 13.96], "W92": [6.58, 0.94, 9.25], "W93": [7.36, 9.19, 4.53], "W94": [8.04, -0.29, 2.22], "W95": [3.25, 11.25, 13.6], "W96": [0.68, 2.28, 1.49], "W99": [1.55, 3.15, 7.94], "W100": [6.25, 2.42, 3.65], "W101": [1.41, 9.56, 10.85], "W102": [5.01, 9.01, 1.51], "W103": [3.04, 7.62, 6.27], "W105": [3.53, 6.56, 12.17], "W106": [-3.14, 12.76, 14.88], "W107": [5.94, 0.93, 12.91], "P108": [4.81, 6.64, 3.7]}}, {"charge": "−2", "unpaired_electrons": 1, "carriers": "some trapped elsewhere in the film", "lowest_of_the_charges_tried_at_fermi_levels": "unknown, as one charge has no reliable energy", "formation_energy_in_r2scan_ev": 4.7, "correction_included_in_hse06_ev": 0.19, "bonds_of_the_added_P": "O at 1.52, O at 1.52, O at 1.53, O at 1.55 Å", "atoms_with_most_spin": [{"atom": "W104", "spin": 0.52, "from_the_added_atom_angstrom": 7.8, "bonds": "O at 1.71, O at 1.90, O at 1.99, O at 2.00, O at 2.06, O at 2.08 Å"}, {"atom": "W106", "spin": 0.11, "from_the_added_atom_angstrom": 9.0, "bonds": "O at 1.79, O at 1.86, O at 1.91, O at 1.93, O at 1.95, O at 2.07 Å"}], "unpaired_electrons_tried_in_either_method": [1], "starts": {"HSE06": 2, "r²SCAN": 14}, "largest_force_ev_per_angstrom": 0.028, "relaxed_positions_of_atoms_that_moved_over_0.15_angstrom": {"O1": [0.68, 3.38, 9.73], "O2": [1.9, 7.44, 5.34], "O3": [7.3, 2.36, 9.08], "O4": [2.21, 7.07, 13.31], "O5": [-0.81, 7.94, 4.53], "O6": [2.31, 2.35, 11.46], "O7": [0.65, 8.88, 12.34], "O8": [5.34, 2.35, 13.64], "O9": [0.5, 8.09, 9.81], "O10": [2.47, 1.86, 8.98], "O11": [0.28, 4.11, 12.44], "O12": [7.59, 3.9, 4.04], "O14": [3.31, 13.04, 13.09], "O15": [6.32, 0.43, 7.49], "O16": [-4.01, 3.07, 6.6], "O17": [2.43, 7.47, 8.03], "O18": [1.23, 0.74, 2.63], "O19": [4.78, 8.09, 7.79], "O20": [4.66, 11.16, 7.83], "O22": [6.5, 8.81, 2.97], "O23": [2.46, 3.39, 4.59], "O24": [5.11, 9.59, 9.97], "O25": [6.43, 9.54, 0.5], "O26": [4.75, 7.54, 4.87], "O28": [-0.22, 7.36, 7.2], "O29": [4.62, 10.03, -1.78], "O32": [2.28, 10.86, 11.77], "O33": [3.99, 12.21, 10.17], "O35": [5.85, 10.17, 5.04], "O36": [5.64, -1.67, 5.75], "O38": [0.65, 2.37, 6.88], "O39": [-1.21, 12.35, 6.0], "O40": [4.86, 6.82, 12.9], "O41": [4.18, 0.68, 11.99], "O42": [4.36, 6.74, 10.22], "O43": [-1.36, 12.46, 0.69], "O44": [1.17, 5.0, 7.86], "O45": [4.26, 10.19, 2.18], "O46": [3.12, 4.79, 12.0], "O48": [3.46, 9.48, 6.06], "O49": [-1.65, 9.58, 6.65], "O50": [4.55, 7.23, 2.36], "O51": [3.5, -1.92, 14.54], "O52": [6.34, 6.04, 3.61], "O54": [-1.03, 12.96, 14.95], "O55": [3.75, 5.78, 6.39], "O56": [4.76, 10.61, 12.7], "O57": [8.04, -0.39, 9.45], "O58": [1.82, 7.5, -1.41], "O59": [-1.67, 3.59, 7.7], "O61": [8.85, 12.76, -2.24], "O62": [6.33, 11.92, -0.82], "O63": [7.67, -0.66, 4.03], "O64": [2.2, -0.48, 10.43], "O65": [5.31, 3.38, 5.2], "O67": [9.05, 9.95, 1.36], "O69": [3.96, 5.38, 3.87], "O70": [6.65, -0.74, 1.44], "O71": [-0.12, 9.83, 14.61], "O72": [-0.33, 3.21, 0.24], "O74": [-2.47, 11.21, 14.2], "O75": [-1.05, 5.97, 9.29], "O77": [1.98, 3.3, 1.74], "O78": [3.24, 3.43, 7.12], "O79": [1.87, 8.12, 15.93], "O81": [5.9, 12.51, 6.04], "W82": [-1.54, 7.79, 6.03], "W83": [3.98, 8.36, 9.35], "W84": [7.96, 10.86, 0.46], "W85": [3.72, 4.13, 5.42], "W86": [0.46, 6.56, 8.89], "W87": [4.56, 10.98, 6.06], "W89": [7.1, 0.1, 5.8], "W90": [0.99, 8.27, 14.17], "W91": [-0.37, 11.57, 13.98], "W92": [6.66, 0.83, 9.32], "W93": [7.38, 9.17, 4.52], "W95": [3.3, 11.23, 13.63], "W96": [0.68, 2.25, 1.54], "W99": [1.61, 3.2, 7.99], "W100": [6.45, 2.44, 3.71], "W102": [5.06, 8.9, 1.47], "W103": [3.23, 7.57, 6.35], "W104": [5.48, 11.58, 9.6], "W105": [3.47, 6.6, 11.99], "W106": [-3.09, 12.78, 14.81], "W107": [5.93, 0.91, 12.96], "P108": [4.91, 6.56, 3.71]}}, {"charge": "−3", "unpaired_electrons": 2, "carriers": "some trapped elsewhere in the film", "lowest_of_the_charges_tried_at_fermi_levels": "unknown, as one charge has no reliable energy", "bonds_of_the_added_P": "O at 1.52, O at 1.52, O at 1.53, O at 1.54 Å", "atoms_with_most_spin": [{"atom": "W90", "spin": 0.68, "from_the_added_atom_angstrom": 6.2, "bonds": "O at 1.68, O at 1.98, O at 2.00, O at 2.05, O at 2.08, O at 2.13 Å"}, {"atom": "W104", "spin": 0.53, "from_the_added_atom_angstrom": 7.7, "bonds": "O at 1.72, O at 1.90, O at 2.00, O at 2.01, O at 2.04, O at 2.06 Å"}, {"atom": "W106", "spin": 0.11, "from_the_added_atom_angstrom": 9.0, "bonds": "O at 1.77, O at 1.87, O at 1.92, O at 1.94, O at 1.95, O at 2.05 Å"}], "other_minima": [{"uncorrected_energy_over_this_in_hse06_ev": 0.3, "unpaired_electrons": 0}], "unpaired_electrons_tried_in_either_method": [0, 2], "starts": {"HSE06": 2, "r²SCAN": 30}, "largest_force_ev_per_angstrom": 0.028, "relaxed_positions_of_atoms_that_moved_over_0.15_angstrom": {"O1": [0.69, 3.37, 9.73], "O2": [1.93, 7.42, 5.31], "O3": [7.3, 2.34, 9.08], "O4": [2.25, 7.02, 13.31], "O5": [-0.81, 7.93, 4.52], "O6": [2.3, 2.33, 11.46], "O7": [0.61, 8.9, 12.31], "O8": [5.31, 2.34, 13.65], "O9": [0.49, 8.09, 9.78], "O10": [2.48, 1.84, 8.98], "O11": [0.32, 4.12, 12.46], "O12": [7.61, 3.89, 4.05], "O14": [3.34, 13.04, 13.08], "O15": [6.32, 0.42, 7.49], "O16": [-4.03, 3.06, 6.59], "O17": [2.42, 7.45, 8.02], "O18": [1.2, 0.73, 2.63], "O19": [4.76, 8.13, 7.77], "O20": [4.68, 11.13, 7.8], "O22": [6.54, 8.79, 3.0], "O23": [2.48, 3.38, 4.6], "O24": [5.11, 9.61, 9.97], "O25": [6.44, 9.53, 0.52], "O26": [4.79, 7.53, 4.9], "O28": [-0.18, 7.34, 7.17], "O29": [4.57, 10.03, -1.78], "O32": [2.27, 10.87, 11.75], "O33": [3.98, 12.26, 10.08], "O35": [5.87, 10.17, 5.05], "O36": [5.66, -1.66, 5.74], "O38": [0.64, 2.36, 6.89], "O39": [-1.16, 12.32, 6.03], "O40": [4.9, 6.84, 12.86], "O41": [4.18, 0.66, 11.99], "O42": [4.35, 6.77, 10.19], "O43": [-1.37, 12.46, 0.69], "O44": [1.17, 4.98, 7.84], "O45": [4.27, 10.18, 2.24], "O46": [3.15, 4.78, 11.93], "O48": [3.44, 9.48, 6.02], "O49": [-1.63, 9.55, 6.68], "O50": [4.56, 7.22, 2.4], "O51": [3.49, -1.87, 14.51], "O52": [6.35, 6.02, 3.62], "O54": [-1.09, 12.94, 14.98], "O55": [3.76, 5.77, 6.41], "O56": [4.73, 10.59, 12.7], "O57": [8.07, -0.38, 9.43], "O58": [1.77, 7.48, -1.4], "O59": [-1.71, 3.6, 7.68], "O61": [8.81, 12.78, -2.25], "O63": [7.66, -0.66, 4.02], "O64": [2.21, -0.48, 10.43], "O65": [5.33, 3.37, 5.23], "O67": [9.06, 9.95, 1.35], "O69": [3.98, 5.37, 3.9], "O70": [6.64, -0.75, 1.44], "O71": [-0.2, 9.91, 14.62], "O72": [-0.34, 3.24, 0.26], "O74": [-2.55, 11.24, 14.13], "O75": [-1.07, 5.97, 9.25], "O77": [1.98, 3.28, 1.75], "O78": [3.24, 3.41, 7.13], "O79": [1.89, 8.13, 16.0], "O81": [5.91, 12.52, 6.03], "W82": [-1.52, 7.77, 6.02], "W83": [3.98, 8.38, 9.35], "W84": [7.95, 10.84, 0.45], "W85": [3.74, 4.12, 5.45], "W86": [0.47, 6.55, 8.88], "W87": [4.56, 10.95, 6.04], "W89": [7.09, 0.09, 5.8], "W90": [0.93, 8.26, 14.15], "W91": [-0.38, 11.59, 13.97], "W92": [6.67, 0.81, 9.33], "W93": [7.42, 9.15, 4.54], "W95": [3.26, 11.21, 13.63], "W96": [0.68, 2.25, 1.54], "W99": [1.6, 3.18, 8.0], "W100": [6.46, 2.42, 3.73], "W102": [5.04, 8.88, 1.48], "W103": [3.24, 7.56, 6.36], "W104": [5.48, 11.58, 9.58], "W105": [3.46, 6.62, 12.02], "W106": [-3.12, 12.78, 14.79], "W107": [5.94, 0.91, 12.97], "P108": [4.93, 6.55, 3.74]}}]}